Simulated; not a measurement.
{"formula": "Rb2Pt(CN)4", "space_group": "Imma", "property": "Seebeck coefficient against doping and temperature", "of": {"carriers": "holes"}, "method": {"name": "Boltzmann equation at a constant relaxation time, on HSE06's bands with spin–orbit coupling, as our own script fitted them to its levels and r²SCAN's", "program": "The DFT code and BoltzTraP2 26.3.1", "known_error": "In our only tests with gaps over 1 eV in r²SCAN, on three oxides and TiCoSb, whose gaps reach 2.2 eV, it fell short of all 14 measured coefficients, typically by a third."}, "notes": ["BoltzTraP2 interpolated the bands from 128 k-points that symmetry leaves distinct, and misses further points near the edges by about 1 meV.", "Each mass is that of one parabolic band with as many holes and the same conductivity or Seebeck coefficient.", "While one sign of carrier conducts, the coefficient depends on how the relaxation time changes with energy, and not on its length. The second set of values has scattering in proportion to the density of states, which in doped crystals missed measurements by more, nearly always falling short, and sometimes had the wrong sign.", "The highest power factor is sought among the dopings of 10¹⁷ to 10²¹ per cm³ that give the coefficient the carriers' own sign, and leave the Fermi level within 0.5 eV of the gap.", "Doping only moves the Fermi level in the static crystal's bands, which is crude at 10²¹ per cm³. Phonon drag and polarons are left out, and whether the crystal can be so doped or so heated isn't calculated.", "The remaining notes are on the crystal's structure and ground state.", "The gap in r²SCAN is typically 20 to 30% too narrow, by our tests.", "With spin–orbit coupling a gap in r²SCAN is usually too narrow, so it needn't be nearer the real one than the gap without."], "caution": "Some of these results are doubtful; see the notes after them.", "structure": {"cell": {"a": 7.435, "b": 11.167, "c": 11.184}, "sites": [["Rb", "4a", 0, 0, 0], ["Rb", "4e", 0, 0.25, 0.7221], ["Pt", "4c", 0.25, 0.25, 0.25], ["C", "8g", 0.25, 0.0727, 0.25], ["C", "8i", 0.2373, 0.25, 0.0733], ["N", "8g", 0.25, 0.5315, 0.25], ["N", "8i", 0.2206, 0.25, 0.9699]], "relaxed_in": "r²SCAN", "starting_structure": "a measured one from the Crystallography Open Database"}, "values": {"net_doping_per_cm3": [1e+18, 1e+19, 1e+20, 1e+21], "seebeck_coefficient_microvolt_per_K": {"300 K": [657, 458, 257, 40], "600 K": [685, 487, 286, 70], "900 K": [701, 503, 303, 88]}, "seebeck_coefficient_with_scattering_by_density_of_states_microvolt_per_K": {"300 K": [695, 496, 295, 65], "600 K": [721, 522, 321, 96], "900 K": [733, 535, 334, 114]}, "seebeck_coefficient_by_axis_microvolt_per_K": {"a": {"300 K": [657, 458, 257, 40], "600 K": [685, 487, 286, 70], "900 K": [701, 503, 303, 88]}, "b": {"300 K": [571, 372, 168, -33], "600 K": [605, 406, 204, 0], "900 K": [632, 433, 233, 53]}, "c": {"300 K": [572, 373, 169, -26], "600 K": [608, 409, 208, 14], "900 K": [639, 440, 241, 76]}}, "conductivity_over_relaxation_time_1e18_per_ohm_m_s": {"300 K": [0.023, 0.23, 2.3, 21], "600 K": [0.022, 0.22, 2.2, 21], "900 K": [0.021, 0.21, 2.1, 20]}, "conductivity_over_relaxation_time_by_axis_1e18_per_ohm_m_s": {"a": {"300 K": [0.069, 0.69, 6.9, 64], "600 K": [0.066, 0.66, 6.6, 62], "900 K": [0.064, 0.64, 6.3, 59]}, "b": {"300 K": [4.6e-05, 0.00046, 0.004, 0.007], "600 K": [2.3e-05, 0.00023, 0.002, 0.0068], "900 K": [1.5e-05, 0.00015, 0.0014, 0.0066]}, "c": {"300 K": [3e-05, 0.0003, 0.0026, 0.0049], "600 K": [1.5e-05, 0.00015, 0.0014, 0.0048], "900 K": [1e-05, 0.0001, 0.00096, 0.005]}}, "fermi_level_below_the_valence_band_top_eV": {"300 K": [-0.15, -0.09, -0.03, 0.1], "600 K": [-0.33, -0.21, -0.09, 0.11], "900 K": [-0.52, -0.34, -0.15, 0.11]}, "conductivity_mass_in_electron_masses": {"300 K": [1.2, 1.2, 1.2, 1.3], "600 K": [1.3, 1.3, 1.3, 1.4], "900 K": [1.3, 1.3, 1.3, 1.4]}, "seebeck_mass_in_electron_masses": {"300 K": [3.5, 3.5, 3.3, 1.3], "600 K": [2.2, 2.2, 2.1, 1.2], "900 K": [1.7, 1.7, 1.6, 1.0]}, "highest_power_factor_over_relaxation_time_1e10_W_per_m_K2_s": {"300 K": 17, "600 K": 23, "900 K": 26}, "doping_at_that_power_factor_per_cm3": {"300 K": 2e+20, "600 K": 3e+20, "900 K": 3e+20}, "seebeck_coefficient_at_that_power_factor_microvolt_per_K": {"300 K": 187, "600 K": 189, "900 K": 192}, "gap_of_these_bands_eV": 3.27}, "ground_state": {"method": "r²SCAN", "program": "dft", "energy_above_hull_meV_per_atom": 0, "magnetic_order": "none"}, "notes_on_the_results": {"notes": ["The bands are r²SCAN's, corrected by a fit to HSE06's own levels at 36 k-points. Near the edges the fit misses a point that is left out of it by about 1 meV, on average.", "The bands have a gap of 3.27 eV, against a gap of 2.44 eV in r²SCAN with spin–orbit coupling.", "Within 0.3 eV of their top, the valence bands have maxima at Γ (one valley).", "The values without an axis are for grains of all orientations side by side. It can conduct under 5% as well along b and along c as it does at best, so the coefficient there is of little use."]}, "run_times": {"this_property": ["r²SCAN+SOC single point with band energies, 5 runs (22 atoms, 3×3×3 k-mesh): from 16 s (bands at 6 k-points) to 53 s (bands at 81 k-points) on 16 vCPUs (AMD EPYC), summing to 2.5 min.", "Gaussian-process model of a hybrid's correction to the bands, 3 runs: 1 s each on 4 vCPUs (AMD EPYC), summing to 3 s.", "HSE06+SOC single point with band energies, 4 runs (22 atoms, 16 k-points, light settings): from 72 s to 1.8 min (both of those: bands at 6 k-points) on 32 vCPUs (AMD EPYC), summing to 5.6 min.", "BoltzTraP2, band interpolation and Boltzmann transport (22 atoms, 5 bands, 128 irreducible k-points): 4 s on 4 vCPUs (AMD EPYC).", "BoltzTraP2, band interpolation and search for valleys (22 atoms, 5 bands, 128 irreducible k-points): 2 s on 4 vCPUs (AMD EPYC).", "Together these used 3.7 vCPU-hours."]}}